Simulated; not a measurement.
{"formula": "PmCrWO6", "space_group": "P-31c", "property": "band gap", "method": {"name": "HSE06, without phonons or spin–orbit coupling, but for the values that name the coupling", "program": "our DFT code", "known_error": "In our tests on 44 magnetic insulators of 3d metals, HSE06 missed the measured gap, mostly an edge of absorption, by 0.7 eV on average, and was usually too wide."}, "notes": ["The least direct gap is taken within one spin.", "HSE06's band edges were sought on its k-mesh, at points where the ground state's bands lie at or near their edges, and where its own levels pointed to a narrower gap. So a place that symmetry doesn't fix is usually taken from those bands, and is only rough.", "Real 4f levels can lie within the gap, and absorb light below it.", "Excitations within a partly filled d shell can absorb light far below this gap.", "That is with the moments along c, and is only an estimate, since a magnet's band edges may be other states in the two methods.", "Coordinates of k are in the reciprocal axes of the conventional cell.", "The remaining notes are on the crystal's structure and ground state.", "Pm is calculated as trivalent, with its 4f electrons held in the core, so their moment and levels are left out. Its PAW file is pslibrary's, regenerated with an added f projector that was set by agreement with VASP.", "The ground state's values with spin–orbit coupling are our DFT code's without it, plus the changes that VASP finds in r²SCAN+U, since our DFT code can't add it with our PAW files that hold 4f electrons in the core.", "r²SCAN+U can choose the wrong magnetic order, or give one to a crystal that really has none."], "caution": "The crystal's structure or ground state is in some doubt; see the notes after the results.", "structure": {"cell": {"a": 5.136, "c": 10.053}, "sites": [["Pm", "2b", 0, 0, 0], ["Cr", "2c", "1/3", "2/3", 0.25], ["W", "2d", "2/3", "1/3", 0.25], ["O", "12i", 0.0093, 0.3726, 0.6433]], "relaxed_in": "r²SCAN+U (U = 1 eV on Cr and 3 eV on W)", "starting_structure": "a calculated one from the Alexandria database"}, "values": {"band_gap_eV": 3.68, "gap_type": "indirect", "valence_top_at": "near k = (0.65, −0.32, 0.39)", "conduction_bottom_at": "Γ", "least_direct_gap_eV": 3.76, "least_direct_gap_at": "Γ", "band_gap_with_spin_orbit_eV": 3.53, "sizes_of_the_largest_moments_within_atomic_spheres_μB": {"Cr": 2.45}}, "ground_state": {"method": "r²SCAN+U", "program": "our DFT code", "energy_above_hull_meV_per_atom": 18, "band_gap_eV": 2.59, "band_gap_with_spin_orbit_eV": 2.44, "magnetic_order_without_4f_moments": "ferromagnetic", "kind_of_order_is_decided_in_this_method": false}, "notes_on_the_results": {"notes": ["Both edges belong to the majority spin.", "The gap with spin–orbit coupling is HSE06's, less the 0.15 eV that the coupling takes from the gap in VASP's r²SCAN+U on this structure.", "The remaining notes are on the crystal's structure and ground state.", "The magnetic order is undecided, since the lowest states are too close to rank with confidence.", "The gap depends on the order: in r²SCAN+U and on the same k-points, another state, with opposed spins and no net moment, has a gap that is 0.10 eV wider.", "The ground state's band edges weren't searched for again with spin–orbit coupling, so its gap with that may be too wide."]}, "run_times": {"this_property": ["Our DFT code, HSE06 single point with band energies (18 atoms, 32 k-points, bands at 1 k-point, spin-polarised): 85 s on 16 vCPUs (Intel Xeon)."]}}